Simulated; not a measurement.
{"layers_of": "F", "formula": "F", "series": "Only the coverage changes.", "face": "MnP-type RhSi(011)", "about": "Part of a network of reactions for the thermal atomic layer deposition of RhSi on itself. The slab was cut from the crystal at rev-vdW-DF2's lattice (a = 5.570, b = 3.107, c = 6.393 Å), and is 7.0 Å thick, with its lowest 50% of atoms held and Si outermost. In rev-vdW-DF2 it had the lowest surface energy of 38 endings of 9 low-index faces that aren't polar, each in its smallest cell, at chemical potentials midway between those of the film's equilibria with its two neighbouring solids. In rev-vdW-DF2's tests of this slab with Cl, CO and an adatom, a finer k-mesh than the energies' moved an energy of adsorption by up to 0.02 eV (1.2%), and more held layers by 0.05 eV (3.8%), where the percentages are of those energies' mean size. The film is taken to be this form of the crystal, though it may grow in another, or be amorphous.", "method": "Plane-wave PAW DFT in our DFT code. rev-vdW-DF2 made the structures and vibrations, from starts that learned potentials proposed, and r²SCAN+rVV10, optB88-vdW and RPBE are single points on those structures. optB88-vdW is close kin to rev-vdW-DF2, so their agreement shows little. RPBE has no dispersion, so it binds large fragments too weakly, to the slab and to each other. A star marks what is adsorbed. Energies are electronic, with no zero-point energy unless they say so. PET-MAD ran with D3 dispersion. The slab is Rh48Si48, with its lowest 48 atoms held, in a cell of 1.58 nm² by 22.5 Å, with a dipole correction. Its k-mesh is 2×2 shifted for structures and 2×2 shifted for energies, which are extrapolated from a Gaussian smearing of 0.2 eV. Each energy had a search for lower electronic states. rev-vdW-DF2's also tested for a magnet, and the other methods have spin only where it found one. Each layer is the lowest that was found with every copy whole and touching the slab, and with no atom of the slab over about 1.8 Å from its site. It has to repeat with the cell, so an order that doesn't fit is missed. Copies may not come within bonding distance, of about 1.25 single bonds, except by metal, Si or B atoms, or as bare P. Nothing here tests a layer against breaking up, or against a compound of the film.", "known_errors": ["Against 9 binding energies of H, O and small molecules on Ru, Rh and Ir, derived from measurements, the mean absolute error was 0.33 eV (29% of the mean size) in rev-vdW-DF2, 0.49 (43%) in r²SCAN+rVV10, 0.33 (29%) in optB88-vdW and 0.29 (25%) in RPBE. In rev-vdW-DF2, all of them were too strong. RPBE's error is mostly that of NH₃ and two alkanes, which it binds too weakly or not at all. In rev-vdW-DF2, 7 differences between them of over 0.2 eV (0.61 on average) were 25% off, and 100% had the right sign. So rev-vdW-DF2 missed our pass mark (0.2 eV and 25%, with differences under 50% off and 85% right in sign). Trends between faces are barely tested. No measured case had a halogen, a precursor or a large ligand, or was on Mo or a compound.", "Against the 7 densest layers seen in vacuum on Ru and Rh, the mean absolute error was 0.10 of a layer (17% of the mean size) in rev-vdW-DF2, 0.14 (23%) in r²SCAN+rVV10, 0.10 (17%) in optB88-vdW and 0.08 (14%) in RPBE. Ours end where one more molecule binds by under 30 kT, partly at assumed temperatures, and Cl's and Br's were 56% and 31% too dense in rev-vdW-DF2, though slow sticking may limit the measured ones. Against 2 measured falls of binding with coverage on Ru, the mean absolute error was 0.18 eV (41% of the mean size) in rev-vdW-DF2, 0.15 (34%) in r²SCAN+rVV10, 0.18 (40%) in optB88-vdW and 0.07 (16%) in RPBE. So rev-vdW-DF2 met our pass mark (20% in the layers, and 0.2 eV and 50% in the falls). No measured case was of a large ligand, or on Mo or a compound.", "For 42 random fragments and faces, a search twice as long from another seed differed by 0.010 eV a copy on average over 216 counts (4% of their mean change with coverage), and 0.24 at worst, where no atom of the slab had moved by over 0.8 Å. Where one had, it was 0.037 eV a copy on average over 69 counts (11% of their mean change with coverage), and 0.23 at worst.", "In 54 random cases with no spin in the narrower cells, VASP's r²SCAN+rVV10 gave the changes in a copy's mean energy with coverage within 0.011 eV of this program's on average (2.4% of their mean size), and 0.05 eV at worst."], "search": "At each count the learned potential PET-MAD began 64 to 96 relaxations, of ordered and random arrangements and of changes to the lowest. Another learned potential also ranked the lowest, with short anneals. DFT relaxed up to 4 of each count, and a lower one may exist.", "reaction": "½ F2(g) → F*", "how_to_read": "A further copy's energy is the mean for those added since the row before. Structures have z from the clean slab's highest atom. Only the last listed copy vibrates, with everything else still, and it needn't be a typical one.", "clean_face_in_rev-vdW-DF2": {"sides_Å": [[13.22, 0.0], [-5.57, 11.98]], "repeats_of_its_smallest_cell": 4, "work_function_eV": 4.84, "highest_atoms_Å": "Si 11.71 0.80 -1.38; Si 7.02 3.80 -1.38; Si -2.37 9.79 -1.38; Si 2.32 6.80 -1.38; Si 4.75 9.46 -1.38; Si 5.62 0.48 -1.38; Si 9.45 6.47 -1.38; Si 0.93 3.47 -1.38; Rh 2.45 9.17 -0.78; Rh 3.32 0.18 -0.78; Rh 7.15 6.17 -0.78; Rh -1.38 3.18 -0.78; Rh 7.72 1.59 -0.78; Rh 3.02 4.59 -0.78; Rh 6.85 10.58 -0.78; Rh -1.67 7.58 -0.78; Rh 4.15 11.64 -0.54; Rh 5.02 2.65 -0.54; Rh 8.85 8.64 -0.54; Rh 0.33 5.65 -0.54; Rh 4.55 7.17 -0.54; Rh -0.15 10.17 -0.54; Rh 9.24 4.18 -0.54; Rh 0.72 1.18 -0.54; Si 9.94 1.96 0.00; Si 5.25 4.96 0.00; Si -4.14 10.95 0.00; Si 0.55 7.96 0.00; Si 1.85 11.34 0.00; Si 2.72 2.35 0.00; Si 6.54 8.35 0.00; Si -1.97 5.35 0.00"}, "layers": [{"copies": 1, "per_nm²": 0.6, "each_further_copy_eV": {"rev-vdW-DF2": -4.31, "r²SCAN+rVV10": -4.55, "optB88-vdW": -4.38, "RPBE": -4.1, "range": "0.45 eV, 10% of their mean size (0.24 eV without RPBE)", "signs": "agree"}, "in_rev-vdW-DF2": {"copies_by_their_bonds": {"F to 1 Si": 1}, "bonds_to_the_slab_Å": {"F–Si": "1.62"}, "mean_bader_charge_e": -0.86, "work_function_eV": 5.09, "largest_move_of_a_slab_atom_Å": 0.23, "the_last_copy's_wavenumbers_cm-1": "125 145 621", "structure_Å": "F 5.43 4.85 1.84"}}, {"copies": 4, "per_nm²": 2.5, "each_further_copy_eV": {"rev-vdW-DF2": -4.28, "r²SCAN+rVV10": -4.52, "optB88-vdW": -4.35, "RPBE": -4.07, "range": "0.45 eV, 10% of their mean size (0.24 eV without RPBE)", "signs": "agree"}, "mean_of_all_copies_eV": {"rev-vdW-DF2": -4.29, "r²SCAN+rVV10": -4.52, "optB88-vdW": -4.35, "RPBE": -4.08}, "in_rev-vdW-DF2": {"copies_by_their_bonds": {"F to 1 Si": 4}, "bonds_to_the_slab_Å": {"F–Si": "1.62"}, "to_the_nearest_other_copy_Å": "5.57", "mean_bader_charge_e": -0.86, "work_function_eV": 5.79, "largest_move_of_a_slab_atom_Å": 0.22, "the_last_copy's_wavenumbers_cm-1": "124 144 629", "structure_Å": "F -3.98 10.86 1.82; F 0.72 7.86 1.82; F 5.41 4.86 1.82; F 10.11 1.87 1.82"}}, {"copies": 8, "per_nm²": 5.1, "each_further_copy_eV": {"rev-vdW-DF2": -4.13, "r²SCAN+rVV10": -4.34, "optB88-vdW": -4.21, "RPBE": -3.93, "range": "0.41 eV, 10% of their mean size (0.21 eV without RPBE)", "signs": "agree"}, "mean_of_all_copies_eV": {"rev-vdW-DF2": -4.21, "r²SCAN+rVV10": -4.43, "optB88-vdW": -4.28, "RPBE": -4.0}, "in_rev-vdW-DF2": {"copies_by_their_bonds": {"F to 1 Si": 8}, "bonds_to_the_slab_Å": {"F–Si": "1.61"}, "to_the_nearest_other_copy_Å": "3.72", "mean_bader_charge_e": -0.84, "work_function_eV": 6.6, "largest_move_of_a_slab_atom_Å": 0.23, "the_last_copy's_wavenumbers_cm-1": "119 141 646", "structure_Å": "F -3.99 10.87 1.82; F 0.71 7.87 1.82; F 5.41 4.88 1.82; F 10.10 1.88 1.82; F -2.12 5.46 1.82; F 1.71 11.45 1.82; F 2.58 2.47 1.82; F 6.40 8.46 1.82"}}, {"copies": 12, "per_nm²": 7.6, "mean_of_all_copies_eV": {"rev-vdW-DF2": -3.77, "r²SCAN+rVV10": -3.99, "optB88-vdW": -3.86, "RPBE": -3.52}, "in_rev-vdW-DF2": {"copies_by_their_bonds": {"F to 1 Si": 10, "F to 1 Rh and 1 Si": 2}, "bonds_to_the_slab_Å": {"F–Rh": "2.32", "F–Si": "1.60 to 1.69"}, "to_the_nearest_other_copy_Å": "2.44 to 3.61", "mean_bader_charge_e": -0.84, "work_function_eV": 6.7, "largest_move_of_a_slab_atom_Å": 0.84, "the_last_copy_is_bonded": "F to 1 Si", "the_last_copy's_wavenumbers_cm-1": "143 210 566", "structure_Å": "F -2.81 10.13 1.88; F 6.39 8.45 1.87; F 11.04 2.31 1.16; F 8.83 1.86 2.09; F 3.20 1.39 2.09; F 2.39 3.53 1.22; F -0.88 5.32 1.96; F 1.64 11.40 1.81; F 0.78 7.83 1.80; F 10.02 5.05 1.25; F 5.32 4.86 1.80; F 13.89 -0.53 1.42"}}, {"copies": 16, "per_nm²": 10.1, "mean_of_all_copies_eV": {"rev-vdW-DF2": -3.65, "r²SCAN+rVV10": -3.87, "optB88-vdW": -3.76, "RPBE": -3.4}, "in_rev-vdW-DF2": {"copies_by_their_bonds": {"F to 1 Si": 13, "F to 1 Rh and 1 Si": 3}, "bonds_to_the_slab_Å": {"F–Rh": "2.28 to 2.38", "F–Si": "1.59 to 1.69"}, "to_the_nearest_other_copy_Å": "2.44 to 3.27", "mean_bader_charge_e": -0.84, "work_function_eV": 6.81, "largest_move_of_a_slab_atom_Å": 1.67, "the_last_copy_is_bonded": "F to 1 Si", "the_last_copy's_wavenumbers_cm-1": "133 208 566", "structure_Å": "F -2.88 10.20 1.92; F 6.43 8.36 1.87; F 1.40 2.24 1.33; F 11.02 2.39 1.15; F 8.93 1.69 2.19; F 3.82 2.57 1.81; F 2.12 4.38 2.47; F -2.42 7.23 2.49; F 2.60 10.79 1.39; F 0.65 7.96 1.87; F -0.89 5.33 1.68; F 6.14 0.21 1.89; F 9.89 5.21 1.28; F 4.74 5.58 1.64; F 6.86 4.27 1.85; F 13.76 -0.60 1.39"}}, {"copies": 20, "per_nm²": 12.6, "mean_of_all_copies_eV": {"rev-vdW-DF2": -3.59, "r²SCAN+rVV10": -3.83, "optB88-vdW": -3.69, "RPBE": -3.31}, "in_rev-vdW-DF2": {"copies_by_their_bonds": {"F to 1 Si": 18, "F to 1 Rh and 1 Si": 2}, "bonds_to_the_slab_Å": {"F–Rh": "2.27", "F–Si": "1.59 to 1.68"}, "to_the_nearest_other_copy_Å": "2.40 to 3.05", "mean_bader_charge_e": -0.83, "work_function_eV": 6.87, "largest_move_of_a_slab_atom_Å": 1.66, "the_last_copy_is_bonded": "F to 1 Si", "the_last_copy's_wavenumbers_cm-1": "198 239 590", "structure_Å": "F -3.65 9.66 1.32; F 6.79 9.65 1.25; F -2.81 2.45 1.13; F 7.62 7.45 2.25; F 9.09 0.72 2.35; F 2.80 2.04 1.94; F 5.29 7.78 1.28; F 0.82 3.53 1.79; F -2.45 7.32 2.47; F 2.60 10.45 1.22; F 8.10 3.04 2.01; F -1.04 5.35 1.66; F 6.26 -0.04 1.94; F 9.73 5.33 1.27; F 0.66 7.87 1.82; F 5.10 3.08 1.78; F 5.86 5.29 1.07; F 3.74 5.15 2.43; F -2.21 11.34 2.51; F 14.19 -0.07 1.71"}}, {"copies": 22, "per_nm²": 13.9, "mean_of_all_copies_eV": {"rev-vdW-DF2": -3.47, "r²SCAN+rVV10": -3.71, "optB88-vdW": -3.58, "RPBE": -3.19}, "in_rev-vdW-DF2": {"copies_by_their_bonds": {"F to 1 Si": 18, "F to 1 Rh and 1 Si": 3, "F to 2 Rh and 1 Si": 1}, "bonds_to_the_slab_Å": {"F–Rh": "2.27 to 2.38", "F–Si": "1.58 to 1.86"}, "to_the_nearest_other_copy_Å": "2.37 to 2.55", "copies_under_a_slab_atom": 2, "mean_bader_charge_e": -0.83, "work_function_eV": 6.98, "largest_move_of_a_slab_atom_Å": 1.68, "the_last_copy_is_bonded": "F to 1 Si", "the_last_copy's_wavenumbers_cm-1": "197 239 590", "structure_Å": "F 2.61 10.49 1.39; F -5.12 11.26 0.75; F 4.65 4.07 2.72; F 9.85 0.45 2.60; F 1.91 7.16 1.86; F -4.70 10.08 2.77; F 6.52 2.81 1.81; F 10.05 6.07 1.95; F 6.26 0.01 1.90; F 9.16 2.53 1.30; F -0.15 8.52 1.55; F 1.35 3.25 1.92; F -1.14 4.72 1.37; F 3.40 1.87 1.45; F 7.21 7.83 1.35; F 5.00 7.49 2.61; F -2.78 11.25 1.32; F 5.58 9.71 1.49; F 11.53 1.86 1.32; F 6.61 5.22 1.32; F 4.27 5.24 0.69; F -2.89 8.84 1.76"}}, {"copies": 24, "per_nm²": 15.2, "mean_of_all_copies_eV": {"rev-vdW-DF2": -3.39, "r²SCAN+rVV10": -3.64, "optB88-vdW": -3.5, "RPBE": -3.09}, "in_rev-vdW-DF2": {"copies_by_their_bonds": {"F to 1 Si": 16, "F to 1 Rh and 1 Si": 4, "F to 2 Rh and 1 Si": 4}, "bonds_to_the_slab_Å": {"F–Rh": "2.30 to 2.36", "F–Si": "1.59 to 1.84"}, "to_the_nearest_other_copy_Å": "2.38 to 2.52", "copies_under_a_slab_atom": 4, "mean_bader_charge_e": -0.82, "work_function_eV": 7.19, "largest_move_of_a_slab_atom_Å": 1.67, "the_last_copy_is_bonded": "F to 2 Rh and 1 Si", "the_last_copy's_wavenumbers_cm-1": "249 264 348", "structure_Å": "F 1.90 5.87 1.81; F 1.97 8.26 1.32; F -1.26 4.87 1.38; F -2.79 8.87 1.81; F 9.84 6.11 1.93; F 1.32 3.12 1.93; F 2.57 10.86 1.38; F 6.01 0.12 1.93; F 4.36 5.26 0.67; F -2.73 11.25 1.32; F 11.36 2.27 1.32; F 4.70 4.09 2.72; F 5.14 9.11 1.93; F -4.69 10.08 2.72; F 7.26 7.86 1.38; F 3.44 1.87 1.39; F 9.05 2.27 0.67; F -5.03 11.26 0.68; F 6.67 5.26 1.32; F 9.39 1.10 2.72; F 6.60 2.88 1.81; F 5.73 11.87 1.81; F 0.00 7.09 2.72; F -0.34 8.26 0.67"}}, {"copies": 28, "per_nm²": 17.7, "mean_of_all_copies_eV": {"rev-vdW-DF2": -3.35, "r²SCAN+rVV10": -3.62, "optB88-vdW": -3.46, "RPBE": -3.03}, "in_rev-vdW-DF2": {"copies_by_their_bonds": {"F to 1 Si": 18, "F to 1 Rh and 1 Si": 10}, "bonds_to_the_slab_Å": {"F–Rh": "2.28 to 2.36", "F–Si": "1.58 to 1.78"}, "to_the_nearest_other_copy_Å": "2.39 to 2.55", "mean_bader_charge_e": -0.82, "work_function_eV": 7.02, "largest_move_of_a_slab_atom_Å": 1.61, "the_last_copy_is_bonded": "F to 1 Si", "the_last_copy's_wavenumbers_cm-1": "195 230 697", "structure_Å": "F 3.32 1.82 1.36; F 9.57 4.81 1.37; F 7.15 7.81 1.36; F 0.18 10.80 1.37; F 0.89 2.28 1.19; F 9.74 7.24 1.49; F 4.71 8.27 1.19; F 0.34 13.23 1.49; F 1.01 6.20 2.63; F -3.48 11.67 1.05; F 10.40 0.21 2.63; F 5.91 5.68 1.05; F -1.32 4.67 0.80; F 8.68 9.78 2.19; F 2.50 10.66 0.80; F 4.86 3.78 2.19; F 3.73 6.05 2.20; F -0.37 8.14 1.68; F 7.55 12.04 2.20; F 9.02 2.14 1.68; F 11.44 2.05 1.20; F 7.14 3.54 0.53; F 2.05 8.05 1.20; F -2.26 9.53 0.53; F 2.06 12.03 2.71; F 2.19 3.72 2.69; F -1.77 6.04 2.71; F 6.01 9.71 2.69"}}, {"copies": 30, "per_nm²": 18.9, "mean_of_all_copies_eV": {"rev-vdW-DF2": -3.29, "r²SCAN+rVV10": -3.56, "optB88-vdW": -3.4, "RPBE": -2.96}, "in_rev-vdW-DF2": {"copies_by_their_bonds": {"F to 1 Si": 20, "F to 1 Rh and 1 Si": 10}, "bonds_to_the_slab_Å": {"F–Rh": "2.24 to 2.39", "F–Si": "1.57 to 1.75"}, "to_the_nearest_other_copy_Å": "2.37 to 2.53", "copies_under_a_slab_atom": 4, "mean_bader_charge_e": -0.82, "work_function_eV": 7.19, "largest_move_of_a_slab_atom_Å": 1.68, "the_last_copy_is_bonded": "F to 1 Si", "the_last_copy's_wavenumbers_cm-1": "238 268 552", "structure_Å": "F 3.11 1.85 0.79; F 9.43 4.95 1.42; F 6.94 7.84 0.79; F 0.04 10.94 1.42; F 0.77 1.97 1.26; F 9.59 7.36 1.47; F 4.60 7.96 1.26; F 5.77 1.37 1.47; F 0.88 6.61 2.79; F -3.74 11.66 1.05; F 10.28 0.62 2.79; F 5.65 5.67 1.05; F -1.53 4.80 0.70; F 8.70 9.64 2.18; F 2.30 10.80 0.70; F 4.87 3.65 2.19; F 3.47 5.78 2.32; F -0.46 8.32 1.46; F 7.29 11.77 2.32; F 8.94 2.32 1.46; F 11.40 2.19 1.18; F 7.07 3.70 0.48; F 2.01 8.18 1.18; F -2.32 9.70 0.48; F 7.57 0.22 2.63; F 2.49 3.00 2.85; F -1.82 6.21 2.63; F 6.31 8.99 2.85; F 4.75 10.30 1.55; F 0.93 4.31 1.55"}}], "denser_layers": "With 31 copies PET-MAD's relaxations left no such layer: one of the slab's atoms left its site (32 starts). DFT didn't try that count. So the last row is where the search ended, and a real layer may saturate before or after it.", "lower_structures": ["In rev-vdW-DF2, with 22 in the cell, a start in which one of the slab's atoms left its site ended 2.76 eV a cell lower, so that layer is at best metastable.", "In rev-vdW-DF2, with 24 in the cell, a start in which one of the slab's atoms left its site ended 2.40 eV a cell lower, so that layer is at best metastable."], "whether_the_methods_agree_on_further_copies": {"margin_eV": 0.05, "on_each_member's_sign": {"agree": 3, "disagree": 0}, "on_each_pair's_order": {"agree": 2, "disagree": 0, "too_close_to_tell": 1}}, "doubts": ["Some of these results are doubtful; see the notes after them."], "notes_on_the_results": {"doubts": ["With 12, 16, 20, 22, 24, 28, 30 in the cell, atoms of the slab move by up to 1.7 Å, which the listed structures don't show. So those energies include a lifting of atoms or a rebuilding of the face, which wasn't searched for itself. They can lie several eV a cell above the lowest, so no further copy's energy is listed between such a row and the next."]}, "run_times": ["a search for a fragment's layers with the learned potential PET-MAD (128 atoms): 7,575 s on 16 vCPUs (AMD EPYC).", "anneals by molecular dynamics, and relaxations with a learned potential, and not DFT, 10 runs (97 to 126 atoms): 107 to 137 s each on one shared H100.", "relaxations with a learned potential, and not DFT, 10 runs (97 to 126 atoms): 1 to 9 s each on one shared H100.", "rev-vdW-DF2 relaxation of a slab in our DFT code, 32 runs (96 to 126 atoms): 34 to 795 s each on 16 vCPUs (AMD EPYC).", "rev-vdW-DF2 single point on a slab in our DFT code, with a search for lower electronic states, 12 runs (96 to 126 atoms): 20 to 488 s each on 16 vCPUs (AMD EPYC).", "r²SCAN+rVV10 single point on a slab in our DFT code, with a search for lower electronic states, 11 runs (96 to 126 atoms): 98 to 276 s each on 16 vCPUs (AMD EPYC).", "optB88-vdW single point on a slab in our DFT code, with a search for lower electronic states, 11 runs (96 to 126 atoms): 34 to 60 s each on 16 vCPUs (AMD EPYC).", "RPBE single point on a slab in our DFT code, with a search for lower electronic states, 11 runs (96 to 126 atoms): 19 to 49 s each on 16 vCPUs (AMD EPYC).", "rev-vdW-DF2 force constants of an adsorbate by finite differences in our DFT code, 10 runs (97 to 126 atoms): 128 to 278 s each on 16 vCPUs (AMD EPYC)."]}